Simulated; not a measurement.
{"formula": "Mn3Ge", "space_group": "Pm-3m", "property": "dilute substitutional solute", "of": {"solute": "Cu"}, "method": {"name": "r²SCAN supercell, relaxed in a fixed cell and corrected for its strain", "program": "dft", "known_error": "In pure non-magnetic metals, plain r²SCAN missed 22 measured heats of solution by 0.13 eV on average and up to 0.5, 32 changes of volume by 0.6 Å³ and up to 3.8, with transition metals' the worst, and 18 bindings with a vacancy by 0.07 eV and up to 0.2, and all three heats at saturation were 0.3 to 0.7 eV too high; no compound was checked; no magnet was checked in this functional."}, "notes": ["One atom of Cu took the place of one of Mn or Ge in an antiferromagnetic supercell of 64 atoms that repeats every 10.7 Å, and the atoms were relaxed in the fixed cell. Each of three unlike sites was calculated.", "The remaining notes are on the crystal's structure and ground state.", "A real form can lie above another if it is made at high pressure or temperature. DFT can also misrank two forms, as r²SCAN puts rutile above anatase, and hcp Co above bcc.", "A non-collinear magnetic order, of which none was calculated, may be lower.", "r²SCAN can give a metal moments that are too large, or that the real one lacks, and can choose the wrong order.", "r²SCAN's large moments on Mn made several metals' volumes over 5% too large in our tests."], "caution": "The crystal's structure or ground state is in some doubt; see the notes after the results.", "structure": {"cell": {"a": 3.809}, "sites": [["Mn", "3c", 0, 0.5, 0.5], ["Ge", "1a", 0, 0, 0]], "relaxed_in": "r²SCAN", "starting_structure": "a calculated one from the Materials Project"}, "values": {"replaces": "Mn", "heat_of_solution_from_its_element_eV": 0.22, "chemical_potential_of_the_replaced_atom_for_that_heat_from_its_element_eV": -0.05, "heat_of_solution_at_saturation_eV": 0.48, "change_of_volume_Å3_per_solute_atom": -0.5}, "ground_state": {"method": "r²SCAN", "program": "dft", "energy_above_hull_meV_per_atom": 21, "magnetic_order": "antiferromagnetic"}, "notes_on_the_results": {"notes": ["Its heat of solution on Mn is 0.22 eV, counted from fcc Cu (space group Fm-3m). By these energies the host lies above a mixture of other phases, and so can't grow in equilibrium. The conditions that those would set stand in for its growth, with a chemical potential, counted from the element at 0 K, of −0.05 eV for Mn. The heat would be 0.25 eV on Mn and 0.59 eV on Ge. At saturation the heat on Mn is 0.48 eV, with chemical potentials, counted from the elements at 0 K, of −0.26 eV for Cu and −0.05 eV for Mn, in equilibrium with solid Mn₄Ge from our own calculations, solid Mn₅Ge₂ from the Materials Project and solid Mn₂Cu from our own calculations. That heat depends on how stable solid Mn₄Ge and solid Mn₂Cu really are, for which only a predicted structure was used. The higher the heat at saturation, the less dissolves. The host lies 21 meV per atom above its competing phases of other formulas, and is taken as level with them for the chemical potentials, which is a convention: setting them by the host and some of those phases could move a heat by many times that much.", "With the Cu on Mn, relaxing moves the nearest atoms: 4 Ge by 0.02 Å outwards on average; 8 Mn by 0.02 Å inwards on average. The Cu stays on the site, and as nearest neighbours has 8 Mn at 2.63 to 2.69 Å and 4 Ge at 2.65 to 2.75 Å. By the cell's stress and the host's bulk modulus, each atom of Cu would shrink the crystal by 0.5 Å³, or 3% of a mean atom's volume. The Cu itself has next to no moment. The cell has a net moment of 2.58 μB.", "On Mn the Cu would change the volume by +0.9 Å³, and has 8 Mn at 2.66 Å and 4 Ge at 2.73 Å. On Ge it would change the volume by +3.4 Å³, and has 12 Mn at 2.67 to 2.70 Å.", "No site between the atoms was calculated. Each cell was relaxed again after the Cu had been pushed 0.3 Å off its place, so that no symmetry could hold it. That gained no more than 0.02 eV. A lower form may still have been missed. Zero-point motion and the entropy of vibrations are left out.", "The remaining notes are on the crystal's structure and ground state.", "Another structure of this formula, one from our own calculations in space group I4/mmm, lies 15 meV per atom below the crystal.", "In its magnetic order, a distortion strains the crystal by up to 1.4% and shifts atoms by up to 0.07 Å, which is averaged out in the structure that is given."]}, "run_times": {"this_property": ["Choice of a supercell: 3 s on 16 vCPUs (AMD EPYC).", "r²SCAN single point, 12 runs (spin-polarised): from 14 s (8 atoms, 1,536 k-points) to 9.3 min (64 atoms, 192 k-points) on 16 vCPUs (AMD EPYC), summing to 33 min.", "r²SCAN relaxation in a fixed cell, 9 runs (64 atoms, 16 k-points, spin-polarised): from 59 s (3 steps) to 5.2 min (7 steps) on 16 vCPUs (AMD EPYC), summing to 25 min.", "Together these used 15 vCPU-hours.", "Its runs, timed or not, include those on the perfect crystal, but not any shared ones behind its elements' energies and its competing phases."]}}